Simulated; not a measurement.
{"formula": "Li3CuO3", "space_group": "P4_2/mnm", "property": "lattice thermal conductivity", "of": {"temperature_K": 300}, "method": {"name": "the phonons' Boltzmann equation with three-phonon, four-phonon and isotope scattering, and wave-like tunnelling between branches, on forces from r²SCAN", "program": "The DFT code, phono3py 4.13 and FourPhonon 1.3, with our own scripts for the force constants", "known_error": "In our test of r²SCAN near 300 K on 7 crystals with such strongly damped phonons, it was typically a factor of 1.4 from the measured value, and mostly too low."}, "notes": ["The crystal is taken as perfectly ordered, and any mixing of its elements on one kind of site, as in a solid solution, would usually lower the conductivity, and greatly if their masses differ widely.", "The conductivity is a mean over directions, for the perfect lattice as it is at 0 K, whether or not that survives to this temperature.", "The force constants were fitted to the forces in 50 randomly displaced supercells, with Born charges found by perturbation theory with r²SCAN.", "The strongest bonds set the cubic forces' share, which says little of a loosely held atom.", "The carriers' medians are weighted by the heat that each mode carries, and that of the free path needn't be the product of the other two. These medians follow whichever modes still carry the heat, so more scattering can raise them.", "Branches are counted from the lowest at each wavevector.", "The phonons' mesh has 225 wavevectors, and a listed mode's share of the heat is that of all its equivalent wavevectors together. The modes nearest Γ also stand for the longer waves that the mesh misses, so their shares, and those of the lowest frequencies, depend on the mesh.", "Tunnelling between branches is in the conductivity, and is left out of the shares of the heat and of the medians.", "An element's sites are numbered in the order in which the structure lists them.", "Wavevectors q are in the reciprocal axes of the conventional cell.", "The remaining notes are on the crystal's structure and ground state.", "In our tests on oxides and fluorides of Cu or Ag that is beyond divalent, the gap in r²SCAN was typically 45 to 65% narrower than HSE06's, which may itself be too wide."], "caution": "Some of these results are doubtful; see the notes after them.", "values": {"conductivity_W_per_m_K": 6.0, "conductivity_by_axis_W_per_m_K": {"a": 6.4, "b": 6.4, "c": 5.2}, "isotopically_pure_conductivity_W_per_m_K": 6.0, "conductivity_in_100_nm_grains_W_per_m_K": 4.0, "conductivity_by_axis_within_one_100_nm_grain_W_per_m_K": {"a": 4.1, "b": 4.1, "c": 3.8}, "frequency_below_which_heat_is_carried_in_100_nm_grains_cm-1": {"50%": 82, "90%": 345}, "percent_of_heat_by_the_lowest_three_branches_in_100_nm_grains": 56, "lattice_thermal_diffusivity_mm2_per_s": 1.9, "isochoric_heat_capacity_MJ_per_m3_K": 3.1, "heat_carriers": {"median_free_path_nm": 53, "median_speed_km_per_s": 3.3, "median_lifetime_ps": 13, "percent_of_heat_capacity_that_carries_half_the_heat": 0.43}, "frequency_below_which_heat_is_carried_cm-1": {"50%": 71, "90%": 290}, "percent_of_heat_by_frequency_cm-1": {"0 to 50": 36, "50 to 100": 36, "100 to 150": 8, "150 to 200": 4, "200 to 250": 3, "250 to 300": 4, "300 to 350": 3, "350 to 400": 3, "over 400": 3}, "percent_of_heat_by_branch": {"1": 24, "2": 21, "3": 26, "4": 2, "5": 1, "6": 1, "7 to 84": 26}, "modes_that_carry_the_most_heat": [{"branch": 1, "at": "q = (1/5, 0, 0)", "equivalent_wavevectors": 4, "frequency_cm-1": 25, "speed_km_per_s": 3.2, "lifetime_ps": 130, "percent_of_heat": 11.7}, {"branch": 3, "at": "q = (1/5, 0, 1/9)", "equivalent_wavevectors": 8, "frequency_cm-1": 78, "speed_km_per_s": 5.4, "lifetime_ps": 14, "percent_of_heat": 7.4}, {"branch": 3, "at": "q = (1/5, 0, 0)", "equivalent_wavevectors": 4, "frequency_cm-1": 47, "speed_km_per_s": 5.9, "lifetime_ps": 19, "percent_of_heat": 5.6}, {"branch": 2, "at": "q = (1/5, 1/5, 0)", "equivalent_wavevectors": 4, "frequency_cm-1": 35, "speed_km_per_s": 3.3, "lifetime_ps": 53, "percent_of_heat": 4.2}, {"branch": 2, "at": "q = (1/5, 0, 0)", "equivalent_wavevectors": 4, "frequency_cm-1": 35, "speed_km_per_s": 4.5, "lifetime_ps": 25, "percent_of_heat": 4.2}, {"branch": 3, "at": "q = (0, 0, 1/9)", "equivalent_wavevectors": 2, "frequency_cm-1": 62, "speed_km_per_s": 5.4, "lifetime_ps": 21, "percent_of_heat": 3.6}, {"branch": 2, "at": "q = (1/5, 0, 1/9)", "equivalent_wavevectors": 8, "frequency_cm-1": 48, "speed_km_per_s": 3.9, "lifetime_ps": 13, "percent_of_heat": 3.6}, {"branch": 3, "at": "q = (1/5, 1/5, 1/9)", "equivalent_wavevectors": 8, "frequency_cm-1": 95, "speed_km_per_s": 5.7, "lifetime_ps": 6.7, "percent_of_heat": 3.3}], "heat_capacity_weighted_anharmonic_linewidth_percent_of_frequency": 4.7, "cubic_forces_at_classical_thermal_displacements_percent_of_harmonic": 19, "four_phonon_percent_of_heat_carrying_phonons_scattering": 12, "tunnelling_percent_of_conductivity": 12}, "structure": {"cell": {"a": 8.658, "c": 3.563}, "sites": [["Li", "4f", 0.167, 0.167, 0], ["Li", "8i", 0.1404, 0.603, 0], ["Cu", "4f", 0.3867, 0.3867, 0], ["O", "4g", 0.3985, 0.6015, 0], ["O", "8i", 0.1776, 0.3877, 0]], "relaxed_in": "r²SCAN", "starting_structure": "a calculated one from the Materials Project"}, "ground_state": {"method": "r²SCAN", "program": "dft", "energy_above_hull_meV_per_atom": 0, "magnetic_order": "none"}, "notes_on_the_results": {"notes": ["The conductivity would be 15% higher without four-phonon scattering, and unchanged in the relaxation-time approximation.", "Our own correction for the longest sound waves, which phono3py's mesh samples poorly, gives 17% of the conductivity.", "The grains' walls are taken to scatter every phonon. The conductivity in grains includes 0.74 W/(m K) of tunnelling, which was calculated again with the walls' scattering added to the modes' widths. The values by axis within one grain include tunnelling.", "Tunnelling isn't calculated again for the mean values without four-phonon scattering and with one isotope of each element, but is held at 0.74 W/(m K).", "By the fitted force constants, the lowest optical mode at Γ is 124 cm⁻¹, moving the atoms mostly along c, with 44% of its kinetic energy on O (31% on O2 and 13% on O1), 40% on Cu and 16% on Li (10% on Li2); and the lowest mode of the waves that double the cell, at X, is 64 cm⁻¹, moving the atoms mostly along c, with 44% of its kinetic energy on Cu, 40% on O (26% on O2 and 14% on O1) and 16% on Li (11% on Li2). A mode can be low because its atoms are heavy, so these shares needn't show which atom is held most loosely.", "At 300 K its phonons are strongly damped. Heat then also shifts their frequencies, which is left out, and can change the value by a third or more.", "A separate calculation of its harmonic spectrum, by frozen waves, found no imaginary mode at its own wavevectors."]}, "run_times": {"this_property": ["Drawing of randomly displaced supercells: 4 s on 4 vCPUs (AMD EPYC).", "r²SCAN single point, 54 runs: from 11 s (84 atoms, 2×2×2 k-mesh) to 66 s (140 atoms, 18 k-points) on 16 vCPUs, summing to 22 min.", "r²SCAN DFPT permittivity and Born charges with their ground state (28 atoms, 72 k-points, further k-points of its own for the field's response): 19 s on 16 vCPUs (AMD EPYC).", "phono3py and FourPhonon, phonon Boltzmann transport with three-phonon scattering and randomly sampled four-phonon processes, after a fit of force constants to given forces (28 atoms, 225 three-phonon q-points): 5.4 min on 16 vCPUs (AMD EPYC).", "Together these used 7.3 vCPU-hours."]}}